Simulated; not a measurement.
{"formula": "Bi2Ti3(PO4)6", "space_group": "R3", "property": "relaxed structure and formation energy", "method": {"name": "r²SCAN", "program": "dft", "known_error": "On oxides and halides in our tests, it missed measured formation enthalpies by 0.07 eV per atom and volumes by 1% on average. Its competing phases and elements may have used any of our builds. Put on one zero, their energies agreed within 0.13 meV per atom in nine of ten, but about one magnetic run in fifty ended in another state."}, "notes": ["The values with spin–orbit coupling rest on a further run, with no atom moved. All the others leave it out. In our tests on four compounds of Pb, formation energies lay 0.12 eV per atom below measured enthalpies on average without the coupling, and 0.03 below with it.", "The hull is built from a list of measured and predicted phases of these elements, in the same method. Most of those were relaxed by a learned potential and then loosely by DFT, which in a few left the potential's cell as it was.", "In our tests the cohesive energies of 22 transition metals missed by 0.4 eV per atom on average, and a compound carries its elements' errors in proportion.", "Without spin–orbit coupling, which lowers free atoms of Tl, Pb, Bi and Po, the cohesive energy is too high.", "A label such as Bi1 counts that element's sites, in the structure's order.", "Our list of phases has no other structure of this formula, so none was compared.", "The relaxed crystal is itself among the listed phases, one from the Materials Project."], "caution": "Some of these results are doubtful; see the notes after them.", "structure": {"cell": {"a": 8.386, "c": 22.653}, "sites": [["Bi", "3a", 0, 0, 0.0019], ["Bi", "3a", 0, 0, 0.4711], ["Ti", "3a", 0, 0, 0.1577], ["Ti", "3a", 0, 0, 0.64], ["Ti", "3a", 0, 0, 0.8406], ["P", "9b", 0.0187, 0.7263, 0.7445], ["P", "9b", 0.0208, 0.3347, 0.915], ["O", "9b", -0.0136, 0.179, 0.2004], ["O", "9b", 0.0456, 0.8261, 0.6858], ["O", "9b", 0.0865, 0.8489, 0.4181], ["O", "9b", 0.078, 0.8665, 0.7938], ["O", "9b", 0.1131, 0.3261, 0.9708], ["O", "9b", 0.1925, 0.4471, 0.5541], ["O", "9b", 0.1851, 0.4599, 0.2556], ["O", "9b", 0.1628, 0.1843, 0.0836]], "relaxed_in": "r²SCAN", "before_relaxation": {"source": "a calculated one from the Materials Project", "space_group": "R3", "cell": {"a": 8.759, "c": 21.868}, "sites": [["Bi", "3a", 0, 0, 0], ["Bi", "3a", 0, 0, 0.4743], ["Ti", "3a", 0, 0, 0.1566], ["Ti", "3a", 0, 0, 0.6379], ["Ti", "3a", 0, 0, 0.8477], ["P", "9b", 0.0189, 0.7275, 0.7452], ["P", "9b", 0.0317, 0.3604, 0.9198], ["O", "9b", 0.0027, 0.1854, 0.1978], ["O", "9b", 0.0276, 0.8263, 0.6858], ["O", "9b", 0.0333, 0.817, 0.4169], ["O", "9b", 0.0375, 0.8406, 0.8013], ["O", "9b", 0.1174, 0.401, 0.9808], ["O", "9b", 0.1694, 0.4788, 0.5701], ["O", "9b", 0.1788, 0.4759, 0.2467], ["O", "9b", 0.1844, 0.1489, 0.0806]]}}, "values": {"formation_energy_eV_per_atom": -2.476, "energy_above_hull_meV_per_atom": 66, "cohesive_energy_eV_per_atom": 5.54, "band_gap_eV": 2.99, "gap_is_direct": false, "least_direct_gap_eV": 3.0, "density_g_per_cm3": 4.08, "volume_Å3_per_atom": 13.14, "magnetic_order": "none", "formation_energy_with_spin_orbit_eV_per_atom": -2.447, "band_gap_with_spin_orbit_eV": 2.94, "least_direct_gap_with_spin_orbit_eV": 2.97, "dimensions_of_bonding": 3, "is_polar": true, "nearest_neighbours_Å": {"P–O": 1.5, "Ti–O": 1.84, "Bi–O": 2.12}, "neighbours": {"Bi1": "6 O (3 at 2.36 and 3 at 2.51 Å)", "Bi2": "3 O at 2.12 Å [BiO₃ trigonal pyramid]", "Ti1": "6 O (3 at 1.84 and 3 at 2.23 Å) [TiO₆ octahedron, uneven bonds, angles 69 to 98°]", "Ti2": "6 O (3 at 1.93 and 3 at 1.98 Å) [TiO₆ octahedron, angles 86 to 95°]", "Ti3": "6 O (3 at 1.88 and 3 at 1.93 Å) [TiO₆ octahedron]", "P1 and P2": "4 O at 1.50 to 1.58 Å", "O1, O2, O4, O6 and O7": "1 P at 1.51 to 1.58 Å and 1 Ti at 1.84 to 1.98 Å (P–O–Ti 134 to 168°)", "O3": "1 P at 1.54 Å and 1 Bi at 2.12 Å (P–O–Bi 138°)", "O5": "1 P at 1.50 Å and 1 Bi at 2.51 Å (P–O–Bi 111°)", "O8": "1 P at 1.55 Å, 1 Ti at 2.23 Å and 1 Bi at 2.36 Å"}, "shortest_distances_of_other_pairs_Å": {"Bi–Ti": 3.53}, "lowest_mixture_of_other_formulas": [{"formula": "Ti2O(PO4)2", "space_group": "C2/m", "share_of_atoms": 0.371, "formation_energy_eV_per_atom": -2.845, "structure_is_by_analogy": true}, {"formula": "BiPO4", "space_group": "P2_1/c", "share_of_atoms": 0.343, "formation_energy_eV_per_atom": -2.089, "structure_is_from": "the Materials Project"}, {"formula": "TiP2O7", "space_group": "P2_1/c", "share_of_atoms": 0.286, "formation_energy_eV_per_atom": -2.691, "structure_is_by_analogy": true}], "energy_above_that_mixture_meV_per_atom": 66}, "notes_on_the_results": {"notes": ["DFT reaches this structure both by itself and after a learned potential has taken the relaxation's first steps. No distortion of lower symmetry was looked for, except any that an order of spins or orbitals brings, so the crystal may be unstable against one.", "The crystal's relaxation moved far from the starting structure.", "Through its 6 O, Bi1 shares a face with 1 Ti, and corners with 6 P. Through its 3 O, Bi2 shares corners with 3 P. Through its 6 O, Ti1 shares a face with 1 Bi, and corners with 6 P. Through their 6 O, Ti2 and Ti3 each share corners with 6 P. Through its 4 O, P1 shares corners with 2 Bi and 3 Ti. Through its 4 O, P2 shares corners with 1 Bi and 3 Ti.", "The formation energy is relative to rhombohedral Bi, ω-Ti (lower in r²SCAN than its usual form), black P (measured enthalpies usually start from red P or else from white P, which lies higher) and O₂ molecules.", "No moments survive from a start with parallel spins.", "The band gap is indirect, from the zone-boundary point k = (0, 0.5, 1) to Γ. The least direct gap lies at the zone-boundary point k = (0, 0.5, 1). Here k is in the reciprocal axes of the conventional cell.", "Without spin–orbit coupling, a wide gap in r²SCAN of an oxide of Bi is typically within about 10% of the measured edge of absorption."]}, "run_times": {"relaxation_and_ground_state": ["The learned potential PET-MAD, first guess at the structure, which DFT may not use (35 atoms): 23 s on 4 vCPUs (Intel Xeon).", "r²SCAN single point, 3 runs (35 atoms): from 6 s (25 k-points, spin-polarised) to 36 s (98 k-points) on 16 vCPUs, summing to 63 s.", "r²SCAN single point (35 atoms, 16 k-points): 26 s on 4 vCPUs (Intel Xeon).", "r²SCAN relaxation, 2 runs (35 atoms): 26 s (16 k-points, 9 steps) and 29 s (25 k-points, 8 steps) on 16 vCPUs (Intel Xeon).", "r²SCAN single point with band energies, 2 runs (35 atoms, 25 k-points): 37 s (bands at 44 k-points) and 49 s (bands at 48 k-points) on 16 vCPUs (Intel Xeon).", "r²SCAN+SOC single point with band energies (35 atoms, 16 k-points, bands at 7 k-points): 33 s on 16 vCPUs (Intel Xeon).", "Together these used 66 vCPU-minutes."]}}